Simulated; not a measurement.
{"formula": "Cr", "space_group": "Im-3m", "property": "lattice thermal conductivity", "of": {"temperature_K": 600}, "method": {"name": "the phonons' Boltzmann equation with three-phonon, four-phonon and isotope scattering but none by electrons or spins, and wave-like tunnelling between branches, on forces from r²SCAN", "program": "The DFT code, phono3py 4.13 and FourPhonon 1.3, with our own scripts for the force constants", "known_error": "In our test on six metals, against the lattice's part in published calculations that have the electrons' scattering, three came within 15% and three were about 2 to 4 times too high, and four carbides and nitrides that we checked for their high values were 4 to 9 times too high."}, "notes": ["The conductivity is a mean over directions, for the perfect lattice as it is at 0 K, whether or not that survives to this temperature.", "The force constants were fitted to the forces in 68 randomly displaced supercells.", "The forces are those of its antiferromagnetic order at 0 K. Heat that the spins carry is left out, and so is their scattering of phonons.", "In r²SCAN the crystal has no gap, or one of under 0.1 eV. Heat that electrons carry, which is most of a good metal's, is left out, and so is their scattering of phonons. In our test, InAs, InSb and black phosphorus, whose calculated gaps are under 0.1 eV, came within 13% of their measured conductivities. Cu, TiC and θ-TaN came within 15% of the lattice's part in published calculations that have that scattering, but W was 4 times as high. Al was about 2 to 3.5 times as high as published even without it.", "The strongest bonds set the cubic forces' share, which says little of a loosely held atom.", "The carriers' medians are weighted by the heat that each mode carries, and that of the free path needn't be the product of the other two. These medians follow whichever modes still carry the heat, so more scattering can raise them.", "Branches are counted from the lowest at each wavevector.", "The phonons' mesh has 29,791 wavevectors, and a listed mode's share of the heat is that of all its equivalent wavevectors together. The modes nearest Γ also stand for the longer waves that the mesh misses, so their shares, and those of the lowest frequencies, depend on the mesh. The four-phonon rates are sampled at random, so the lifetime and share of a mode that is scattered mostly that way can be far off.", "The grains' walls are taken to scatter every phonon.", "The heat capacity and the diffusivity too are the vibrations' alone.", "The supercells' electrons are smeared by 0.2 eV, which weakens any anomaly that comes from the Fermi surface.", "Wavevectors q are in the reciprocal axes of the conventional cell.", "The remaining notes are on the crystal's structure and ground state.", "r²SCAN can give a metal moments that are too large, or that the real one lacks, and can choose the wrong order.", "r²SCAN's large moments on Cr made several metals' volumes over 5% too large in our tests."], "caution": "Some of these results are doubtful; see the notes after them.", "values": {"conductivity_W_per_m_K": 150, "isotopically_pure_conductivity_W_per_m_K": 210, "conductivity_in_100_nm_grains_W_per_m_K": 72, "lattice_thermal_diffusivity_mm2_per_s": 48, "isochoric_heat_capacity_MJ_per_m3_K": 3.1, "heat_carriers": {"median_free_path_nm": 110, "median_speed_km_per_s": 3.3, "median_lifetime_ps": 21, "percent_of_heat_capacity_that_carries_half_the_heat": 12}, "frequency_below_which_heat_is_carried_cm-1": {"50%": 187, "90%": 258}, "percent_of_heat_by_frequency_cm-1": {"0 to 50": 2, "50 to 100": 4, "100 to 150": 19, "150 to 200": 34, "200 to 250": 28, "250 to 300": 13}, "percent_of_heat_by_branch": {"1": 33, "2": 33, "3": 35}, "modes_that_carry_the_most_heat": [{"branch": 3, "at": "q = (1/31, 1/31, 0)", "equivalent_wavevectors": 12, "frequency_cm-1": 32, "speed_km_per_s": 6.2, "lifetime_ps": 120, "percent_of_heat": 0.7}, {"branch": 3, "at": "q = (5/31, 4/31, 1/31)", "equivalent_wavevectors": 48, "frequency_cm-1": 143, "speed_km_per_s": 5.6, "lifetime_ps": 38, "percent_of_heat": 0.6}, {"branch": 3, "at": "q = (6/31, 3/31, 1/31)", "equivalent_wavevectors": 48, "frequency_cm-1": 151, "speed_km_per_s": 5.6, "lifetime_ps": 27, "percent_of_heat": 0.5}, {"branch": 3, "at": "q = (6/31, 4/31, 2/31)", "equivalent_wavevectors": 48, "frequency_cm-1": 162, "speed_km_per_s": 5.3, "lifetime_ps": 32, "percent_of_heat": 0.5}, {"branch": 3, "at": "q = (5/31, 4/31, 3/31)", "equivalent_wavevectors": 48, "frequency_cm-1": 152, "speed_km_per_s": 5.3, "lifetime_ps": 30, "percent_of_heat": 0.5}, {"branch": 3, "at": "q = (4/31, 3/31, 1/31)", "equivalent_wavevectors": 48, "frequency_cm-1": 114, "speed_km_per_s": 5.9, "lifetime_ps": 23, "percent_of_heat": 0.5}, {"branch": 3, "at": "q = (5/31, 3/31, 2/31)", "equivalent_wavevectors": 48, "frequency_cm-1": 136, "speed_km_per_s": 5.7, "lifetime_ps": 24, "percent_of_heat": 0.5}, {"branch": 3, "at": "q = (6/31, 5/31, 1/31)", "equivalent_wavevectors": 48, "frequency_cm-1": 171, "speed_km_per_s": 5.3, "lifetime_ps": 32, "percent_of_heat": 0.5}], "heat_capacity_weighted_anharmonic_linewidth_percent_of_frequency": 0.14, "cubic_forces_at_classical_thermal_displacements_percent_of_harmonic": 12, "four_phonon_percent_of_heat_carrying_phonons_scattering": 22, "tunnelling_percent_of_conductivity": 0}, "structure": {"cell": {"a": 2.961}, "sites": [["Cr", "2a", 0, 0, 0]], "relaxed_in": "r²SCAN", "starting_structure": "a measured one from the Crystallography Open Database"}, "ground_state": {"method": "r²SCAN", "program": "dft", "energy_above_hull_meV_per_atom": 0, "magnetic_order": "antiferromagnetic"}, "notes_on_the_results": {"notes": ["Its phonons live so long that scattering by electrons, which is left out, may well dominate. So the conductivity may be several times too high, and fall too fast with temperature.", "The conductivity would be 81% higher without four-phonon scattering, and 36% lower in the relaxation-time approximation. The rise without four-phonon scattering is more than those collisions' share suggests, partly since it rests on modes with little other scattering, which are sampled coarsely.", "A separate calculation of its harmonic spectrum, by frozen waves, found no imaginary mode at its own wavevectors.", "The remaining notes are on the crystal's structure and ground state.", "Its volume ends 8% larger than in the measured structure from which it began, which is beyond the usual error.", "Learned potentials relaxed some other structures of this formula and put them higher, and DFT didn't calculate them, so one may still be lower."]}, "run_times": {"this_property": ["Drawing of randomly displaced supercells: 1 s on 4 vCPUs (AMD EPYC).", "r²SCAN single point, 72 runs (spin-polarised): from 31 s (16 atoms, 72 k-points) to 6.5 min (32 atoms, 60 k-points) on 16 vCPUs, summing to 2.2 h.", "phono3py and FourPhonon, phonon Boltzmann transport with three-phonon scattering and randomly sampled four-phonon processes, after a fit of force constants to given forces (1 atom, 29,791 three-phonon q-points): 9.0 min on 16 vCPUs (AMD EPYC).", "Together these used 37 vCPU-hours."]}}